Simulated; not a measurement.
{"formula": "Pu2ZnSi3", "space_group": "Fmmm", "property": "magnetic ground state among collinear orders", "method": {"name": "r²SCAN", "program": "dft", "known_error": "On compounds of Ce, Yb and the actinides in our tests, it told rightly whether a magnet has a net moment or is an antiferromagnet in 29 of 41, and gave moments to 30 of 43 that have no magnetic order."}, "notes": ["The moments are spins alone, and a site's is that within a sphere whose radius is about 0.4 of its atom's shortest bond.", "A label such as Pu1 counts that element's sites, in the structure's order.", "The values with spin–orbit coupling rest on a further run, with no atom moved and the spins started along c. All the others leave it out. A small change in an actinide's spin doesn't show that the coupling matters little.", "A partly filled 5f shell has several states in r²SCAN, and a calculation can end in one that is up to 0.1 eV per atom above the lowest, with another gap and another ranking of the magnetic orders. In our tests, r²SCAN's volumes for metals with moments on plutonium ran from 6% too small to 10% too large.", "The moments on plutonium are the spins alone, without the orbital moment, which opposes the spin and is usually as large or larger. The real moments on plutonium, and their order, may be quite different, and in many such metals they vanish. With five 5f electrons plutonium's real moment is about 1 μB at most, and with six it is zero, so a larger spin here doesn't mean a larger real moment.", "The fillings of the 5f orbitals in these states weren't compared, so some of the difference between them may not be a coupling of the spins.", "DFT can miss strong correlation in the 5f bands of plutonium, so the real states at the Fermi level may be quite different.", "r²SCAN can give a metal moments that are too large, or that the real one lacks, and can choose the wrong order."], "caution": "Some of these results are doubtful; see the notes after them.", "structure": {"cell": {"a": 8.244, "b": 8.117, "c": 14.048}, "sites": [["Pu", "8f", 0.25, 0.25, 0.25], ["Pu", "8g", 0.2439, 0, 0], ["Zn", "8i", 0, 0, 0.3339], ["Si", "8i", 0, 0, 0.1663], ["Si", "16m", 0, 0.2506, 0.0831]], "relaxed_in": "r²SCAN", "starting_structure": "a calculated one from the Alexandria database"}, "values": {"magnetic_order": "antiferromagnetic", "kind_of_order_is_decided_in_this_method": true, "net_moment_μB_per_formula_unit": 0.0, "site_moments_μB": {"Pu1": [4.98, -4.98], "Pu2": [4.96, -4.96]}, "with_spin_orbit": {"sizes_of_spin_moments_μB": {"Pu": 4.73}}, "without_it_on_the_same_k_points": {"sizes_of_spin_moments_μB": {"Pu": 4.97}}, "list_of_orders": [{"order": "the ground state's order (spins opposed in none of the Pu2–Pu2 pairs at 3.98 Å, 3/4 of the Pu1–Pu2 pairs at 4.07 Å and half of the Pu1–Pu1 pairs at 4.08 Å)", "energy_meV_per_magnetic_atom": -40}, {"order": "spins opposed in none of the Pu2–Pu2 pairs at 3.98 Å, half of the Pu1–Pu2 pairs at 4.07 Å and none of the Pu1–Pu1 pairs at 4.08 Å", "energy_meV_per_magnetic_atom": -37}, {"order": "spins opposed in all of the Pu2–Pu2 pairs at 3.98 Å, half of the Pu1–Pu2 pairs at 4.07 Å and none of the Pu1–Pu1 pairs at 4.08 Å", "energy_meV_per_magnetic_atom": -34}, {"order": "parallel spins", "energy_meV_per_magnetic_atom": 0}]}, "ground_state": {"method": "r²SCAN", "program": "dft", "energy_above_hull_meV_per_atom": 0}, "notes_on_the_results": {"notes": ["By their coarse meshes of k-points, the list's energies can be several meV off.", "Spins are parallel out to 4.02 Å, and opposed in 3/4 of the Pu1–Pu2 pairs at 4.06 Å and in half of the Pu1–Pu1 pairs at 4.06 Å.", "This is the lowest state found from 20 collinear starts. The list's distances and energies, per Pu, are from rougher runs with fewer k-points, on the structure to which parallel spins first relaxed. With the two compared states relaxed and with the full k-points, this state lies 40 meV per Pu below parallel spins. The list leaves out further states, from −32 up.", "Parallel spins gain 5.6 meV per Pu by a distortion that changes the crystal's symmetry, to which an opposed order led, and the comparison allows for that. Much of that gain may come from another filling of the f orbitals, and not from the atoms' moves."]}}